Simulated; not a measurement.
{"formula": "SrZr(PO4)2", "space_group": "P-1", "property": "Seebeck coefficient against doping and temperature", "of": {"carriers": "electrons"}, "method": {"name": "Boltzmann equation at a constant relaxation time, on HSE06's bands with spin–orbit coupling, as our own script fitted them to its levels and r²SCAN's", "program": "The DFT code and BoltzTraP2 26.3.1"}, "notes": ["BoltzTraP2 interpolated the bands from 82 k-points that symmetry leaves distinct, and misses further points near the edges by about 3 meV.", "Each mass is that of one parabolic band with as many electrons and the same conductivity or Seebeck coefficient.", "The values without an axis are for grains of all orientations side by side. In so low a symmetry the axes are the conductivity's principal ones, which are found anew at each doping and temperature.", "While one sign of carrier conducts, the coefficient depends on how the relaxation time changes with energy, and not on its length. The second set of values has scattering in proportion to the density of states, which in doped crystals missed measurements by more, nearly always falling short, and sometimes had the wrong sign.", "Doping only moves the Fermi level in the static crystal's bands, which is crude at 10²¹ per cm³. Phonon drag and polarons are left out, and whether the crystal can be so doped or so heated isn't calculated.", "The remaining notes are on the crystal's structure and ground state.", "The gap in r²SCAN is typically 20 to 30% too narrow, by our tests."], "caution": "Some of these results are doubtful; see the notes after them.", "values": {"net_doping_per_cm3": [1e+18, 1e+19, 1e+20, 1e+21], "seebeck_coefficient_microvolt_per_K": {"300 K": [-721, -523, -325, -138], "600 K": [-783, -584, -386, -188], "900 K": [-808, -610, -411, -211]}, "seebeck_coefficient_with_scattering_by_density_of_states_microvolt_per_K": {"300 K": [-687, -489, -293, -115], "600 K": [-759, -560, -362, -167], "900 K": [-792, -594, -395, -197]}, "seebeck_coefficient_by_axis_microvolt_per_K": {"best conducting": {"300 K": [-732, -533, -336, -147], "600 K": [-787, -588, -390, -190], "900 K": [-808, -609, -410, -209]}, "second": {"300 K": [-666, -468, -269, -70], "600 K": [-733, -534, -336, -142], "900 K": [-777, -579, -380, -186]}, "third": {"300 K": [-690, -492, -293, -102], "600 K": [-791, -593, -396, -214], "900 K": [-852, -654, -456, -264]}}, "conductivity_over_relaxation_time_1e18_per_ohm_m_s": {"300 K": [0.0041, 0.041, 0.4, 3.5], "600 K": [0.0031, 0.031, 0.31, 2.8], "900 K": [0.0024, 0.024, 0.24, 2.2]}, "conductivity_over_relaxation_time_by_axis_1e18_per_ohm_m_s": {"best conducting": {"300 K": [0.01, 0.1, 0.99, 9.2], "600 K": [0.008, 0.08, 0.8, 7.5], "900 K": [0.0063, 0.063, 0.62, 5.8]}, "second": {"300 K": [0.0016, 0.016, 0.15, 0.93], "600 K": [0.00075, 0.0075, 0.073, 0.56], "900 K": [0.00048, 0.0048, 0.047, 0.4]}, "third": {"300 K": [0.00069, 0.0068, 0.066, 0.48], "600 K": [0.00045, 0.0044, 0.044, 0.39], "900 K": [0.00039, 0.0039, 0.039, 0.38]}}, "fermi_level_above_the_conduction_band_bottom_eV": {"300 K": [-0.16, -0.1, -0.04, 0.04], "600 K": [-0.37, -0.25, -0.13, 0.0], "900 K": [-0.6, -0.42, -0.25, -0.06]}, "conductivity_mass_in_electron_masses": {"300 K": [6.9, 6.9, 7.0, 7.9], "600 K": [9.1, 9.2, 9.2, 10], "900 K": [12, 12, 12, 13]}, "seebeck_mass_in_electron_masses": {"300 K": [5.8, 5.8, 5.8, 5.4], "600 K": [4.7, 4.7, 4.7, 4.3], "900 K": [3.8, 3.8, 3.8, 3.5]}, "highest_power_factor_over_relaxation_time_1e10_W_per_m_K2_s": {"300 K": 7.0, "600 K": 10, "900 K": 9.8}, "doping_at_that_power_factor_per_cm3": {"300 K": 7e+20, "600 K": 1e+21, "900 K": 1e+21}, "seebeck_coefficient_at_that_power_factor_microvolt_per_K": {"300 K": -170, "600 K": -188, "900 K": -211}, "gap_of_these_bands_eV": 6.1}, "structure": {"cell": {"a": 5.143, "b": 7.753, "c": 7.911, "alpha": 92.6, "beta": 95.97, "gamma": 90.35}, "sites": [["Sr", "2i", 0.1988, 0.0241, 0.2705], ["Zr", "2i", 0.1614, 0.5268, 0.2224], ["P", "2i", 0.2847, 0.2492, 0.872], ["P", "2i", 0.2995, 0.7098, 0.6251], ["O", "2i", 0.0617, 0.6858, 0.7281], ["O", "2i", 0.0878, 0.2574, 0.7091], ["O", "2i", 0.192, 0.4175, 0.9663], ["O", "2i", 0.2387, 0.0872, 0.961], ["O", "2i", 0.2697, 0.5803, 0.4732], ["O", "2i", 0.3105, 0.8971, 0.5778], ["O", "2i", 0.4301, 0.7266, 0.1679], ["O", "2i", 0.4518, 0.3335, 0.2594]], "relaxed_in": "r²SCAN", "starting_structure": "a calculated one from the Materials Project"}, "ground_state": {"method": "r²SCAN", "program": "dft", "energy_above_hull_meV_per_atom": 5, "magnetic_order": "none"}, "notes_on_the_results": {"notes": ["The electrons are so heavy that they may hop rather than move in bands, which the calculation assumes.", "The bands are r²SCAN's, corrected by a fit to HSE06's own levels at 40 k-points. Near the edges the fit misses a point that is left out of it by about 2 meV, on average.", "The bands have a gap of 6.10 eV, against a gap of 4.86 eV in r²SCAN with spin–orbit coupling.", "Within 0.3 eV of their bottom, the conduction bands have minima at the zone-boundary point k = (0, 0, 0.5) (one valley), at the zone-boundary point k = (0, 0, 0.5) (one valley, 0.09 eV higher) and at a point near k = (0.15, 0.17, −0.37) (2 valleys, 0.26 eV higher). Here k is in the reciprocal axes of the conventional cell. Valleys with a barrier of under 15 meV between them count as one.", "The highest power factor is sought among the dopings of 10¹⁷ to 10²¹ per cm³ that give the coefficient the carriers' own sign, and leave the Fermi level within 0.5 eV of the gap. At 600 and 900 K it is still rising at one of those limits."], "on_the_method": {"known_error": "In our only tests with gaps over 1 eV in r²SCAN, on three oxides and TiCoSb, whose gaps reach 2.2 eV, it fell short of all 14 measured coefficients, typically by a third."}}, "run_times": {"this_property": ["r²SCAN+SOC single point with band energies, 4 runs (24 atoms, 36 k-points): from 20 s (bands at 10 k-points) to 58 s (bands at 68 k-points) on 16 vCPUs (AMD EPYC), summing to 2.7 min.", "Gaussian-process model of a hybrid's correction to the bands, 3 runs: 1 to 3 s each on 4 vCPUs (AMD EPYC), summing to 6 s.", "HSE06+SOC single point with band energies, 3 runs (24 atoms, 18 k-points, light settings): from 2.3 min to 2.4 min (both of those: bands at 9 k-points) on 32 vCPUs (AMD EPYC), summing to 7.1 min.", "BoltzTraP2, band interpolation and Boltzmann transport (24 atoms, 16 bands, 82 irreducible k-points): 7 s on 4 vCPUs (AMD EPYC).", "BoltzTraP2, band interpolation and search for valleys (24 atoms, 16 bands, 82 irreducible k-points): 3 s on 4 vCPUs (AMD EPYC).", "Together these used 4.5 vCPU-hours."]}}